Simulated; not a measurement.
{"formula": "Mn(C7H6O2N)2·2H2O", "space_group": "P2_1/c", "property": "a calculation that gave no result", "of": {"calculation": "magnetocrystalline anisotropy", "settings": {"functional": "r2SCAN", "self-consistent": false}}, "method": {"name": "magnetocrystalline anisotropy, for the crystal as relaxed in r²SCAN+rVV10", "program": "dft"}, "notes": ["The remaining notes are on the crystal's structure and ground state.", "Without a U, the gap in r²SCAN+rVV10 of a compound with moments on an open d shell can be several times too narrow.", "r²SCAN+rVV10 can choose the wrong magnetic order, or give one to a crystal that really has none."], "caution": "The crystal's structure or ground state is in some doubt; see the notes after the results.", "structure": {"cell": {"a": 9.916, "b": 10.128, "c": 6.993, "beta": 103.08}, "sites": [["N", "4e", 0.1586, 0.1596, 0.0854], ["H", "4e", 0.0162, 0.2038, 0.6355], ["H", "4e", 0.1754, 0.7252, 0.6237], ["H", "4e", 0.1856, 0.6246, 0.8], ["H", "4e", 0.3149, 0.0363, 0.0483], ["H", "4e", 0.4047, 0.0485, 0.5691], ["H", "4e", 0.412, 0.6663, 0.3187], ["H", "4e", 0.4181, 0.7046, 0.9881], ["H", "4e", 0.4731, 0.6357, 0.5717], ["Mn", "2a", 0, 0, 0], ["C", "4e", 0.1197, 0.217, 0.6124], ["C", "4e", 0.1566, 0.5278, 0.1362], ["C", "4e", 0.2055, 0.1091, 0.6076], ["C", "4e", 0.2879, 0.1389, 0.0646], ["C", "4e", 0.3373, 0.1319, 0.5767], ["C", "4e", 0.3831, 0.2395, 0.0616], ["C", "4e", 0.4728, 0.7079, 0.4556], ["O", "4e", 0.0671, 0.5433, 0.2359], ["O", "4e", 0.1629, 0.6313, 0.6565], ["O", "4e", 0.2101, 0.6209, 0.0581]], "relaxed_in": "r²SCAN+rVV10", "starting_structure": "a measured one from the Crystallography Open Database"}, "ground_state": {"method": "r²SCAN+rVV10", "program": "dft", "energy_above_hull_meV_per_atom": 142, "magnetic_order": "ferromagnetic", "kind_of_order_is_decided_in_this_method": false}, "notes_on_the_results": {"notes": ["The anisotropy is not settled, since second variation comes out unstable, and self-consistent runs alone aren't made for an order of so low a symmetry. The finest k-mesh has 20 points, with a smearing of 0.05 eV. An unstable response may be the method's fault, or the calculated collinear order may be no minimum.", "The remaining notes are on the crystal's structure and ground state.", "Its volume ends 5% smaller than in the measured structure from which it began. The calculation leaves out thermal and zero-point expansion.", "The magnetic order is undecided, since the lowest states are too close to rank with confidence."]}, "run_times": {"this_calculation": ["r²SCAN single point with force-theorem magnetic anisotropy, stopped by an error, 3 runs (78 atoms, 20 k-points, spin-polarised): 2.0 to 3.9 min each on 16 vCPUs (AMD EPYC), summing to 8.3 min.", "r²SCAN single point (78 atoms, 20 k-points, spin-polarised): 50 s on 16 vCPUs (AMD EPYC).", "pymatgen, Ewald sums of magnetic dipoles: 1 s on 4 vCPUs (AMD EPYC).", "Together these used 2.4 vCPU-hours."]}}